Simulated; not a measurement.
{"formula": "Ti3Mo2Ni", "space_group": "P4/mmm", "property": "relaxed structure and formation energy", "method": {"name": "r²SCAN", "program": "dft", "known_error": "On alloys and other crystals with few anions or none in our tests, it missed measured formation enthalpies by 0.05 eV per atom and volumes by 1.5% on average. Its competing phases and elements may have used any of our builds. Put on one zero, their energies agreed within 0.13 meV per atom in nine of ten, but about one magnetic run in fifty ended in another state."}, "notes": ["A learned potential took the relaxation's first steps, and DFT finished it. No distortion of lower symmetry was looked for, except any that an order of spins or orbitals brings, so the crystal may be unstable against one.", "The hull is built from a list of measured and predicted phases of these elements, in the same method. Most of those were relaxed by a learned potential and then loosely by DFT, which in a few left the potential's cell as it was.", "In our tests the cohesive energies of 22 transition metals missed by 0.4 eV per atom on average, and a compound carries its elements' errors in proportion.", "The states at the Fermi level are averaged over about 0.1 eV.", "A label such as Ti1 counts that element's sites, in the structure's order.", "The formation energy is relative to ω-Ti (lower in r²SCAN than its usual form), bcc Mo and ferromagnetic fcc Ni.", "Our list of phases has no other structure of this formula, so none was compared."], "structure": {"cell": {"a": 3.123, "c": 9.202}, "sites": [["Ti", "1a", 0, 0, 0], ["Ti", "2g", 0, 0, 0.3386], ["Mo", "2h", 0.5, 0.5, 0.1741], ["Ni", "1d", 0.5, 0.5, 0.5]], "relaxed_in": "r²SCAN", "before_relaxation": {"source": "a calculated one from the Alexandria database", "space_group": "P4/mmm", "cell": {"a": 3.143, "c": 9.236}, "sites": [["Ti", "1a", 0, 0, 0], ["Ti", "2g", 0, 0, 0.338], ["Mo", "2h", 0.5, 0.5, 0.1736], ["Ni", "1d", 0.5, 0.5, 0.5]]}}, "values": {"formation_energy_eV_per_atom": -0.17, "energy_above_hull_meV_per_atom": 54, "cohesive_energy_eV_per_atom": 5.16, "band_gap_eV": 0.0, "states_at_fermi_level_per_eV_per_atom": 1.03, "unenhanced_sommerfeld_coefficient_mJ_per_K2_per_mol_of_atoms": 2.42, "density_g_per_cm3": 7.29, "volume_Å3_per_atom": 14.96, "magnetic_order": "none", "dimensions_of_bonding": 3, "is_polar": false, "nearest_neighbours_Å": {"Ti–Ni": 2.66, "Ti–Mo": 2.68}, "neighbours": {"Ti1": "8 Mo at 2.73 Å and 6 Ti at 3.12 Å", "Ti2": "4 Ni at 2.66 Å, 4 Mo at 2.68 Å and 6 Ti (1 at 2.97 and 5 at 3.12 Å)", "Mo": "8 Ti (4 at 2.68 and 4 at 2.73 Å), 1 Ni at 3.00 Å and 5 Mo (4 at 3.12 and 1 at 3.20 Å)", "Ni": "8 Ti at 2.66 Å, 2 Mo at 3.00 Å and 4 Ni at 3.12 Å"}, "lowest_mixture_of_other_formulas": [{"formula": "Ti2MoNi", "space_group": "Fm-3m", "share_of_atoms": 0.667, "formation_energy_eV_per_atom": -0.278, "structure_is_from": "the Materials Project"}, {"formula": "Ti3Mo2", "space_group": "R-3m", "share_of_atoms": 0.208, "formation_energy_eV_per_atom": -0.101, "structure_is_by_analogy": true}, {"formula": "TiMo2", "space_group": "I4/mmm", "share_of_atoms": 0.125, "formation_energy_eV_per_atom": -0.147, "structure_is_from": "OQMD"}], "energy_above_that_mixture_meV_per_atom": 54}, "notes_on_the_results": {"notes": ["No lower state came from starting with parallel or opposed spins."]}, "run_times": {"relaxation_and_ground_state": ["The learned potential PET-OMat, first guess at the structure, which DFT may not use (6 atoms): 9 s on 4 vCPUs (AMD EPYC).", "r²SCAN single point, 21 runs: from 7 s (6 atoms, 384 k-points, light settings) to 32 s (12 atoms, 200 k-points, spin-polarised, light settings) on 4 vCPUs, summing to 5.1 min.", "r²SCAN relaxation (6 atoms, 432 k-points, 5 steps): 15 s on 4 vCPUs (Intel Xeon).", "r²SCAN relaxation (6 atoms, 968 k-points, 4 steps): 9 s on 16 vCPUs (AMD EPYC).", "r²SCAN single point with band energies (6 atoms, 486 k-points, bands at 234 k-points): 17 s on 4 vCPUs (AMD EPYC).", "Together these used 26 vCPU-minutes."]}}